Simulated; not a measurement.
{"formula": "As2O3", "space_group": "P2_1", "property": "dielectric response", "method": {"name": "r²SCAN perturbation theory for the field, and r²SCAN+rVV10 finite displacements for the vibrations, at 0 K", "program": "dft", "known_error": "In our tests against measurements, in r²SCAN, electronic permittivities of main-group and closed-shell compounds were typically 4% too high (65 crystals), and static ones under 20 were 4% off (85, mostly measured at room temperature)."}, "notes": ["The indices and the reflectance, at normal incidence, hold well below the gap and above the vibrations, and the polarisability is by Clausius and Mossotti's relation. A single permittivity is a mean over directions, and the single index and the reflectance follow from the mean electronic permittivity. The principal indices are listed lowest first, and the birefringence is their spread.", "Tensors have x along a and y in the plane of a and b, and a Born tensor is that of the atom at its site's listed position, with a row for each direction of the field. An element's sites are numbered in the structure's order.", "The listed frequencies are harmonic, at Γ and transverse, with each degenerate set given once. Stability away from Γ wasn't calculated.", "The static permittivity is for a cell that keeps its shape, so it leaves out any part from a piezoelectric strain.", "The remaining notes are on the crystal's structure and ground state.", "The gap in r²SCAN+rVV10 is typically 20 to 30% too narrow, by our tests."], "caution": "The crystal's structure or ground state is in some doubt; see the notes after the results.", "structure": {"cell": {"a": 8.213, "b": 4.505, "c": 8.839, "beta": 102.72}, "sites": [["As", "2a", 0.0805, -0.0198, 0.1238], ["As", "2a", 0.1321, 0.4247, 0.5623], ["As", "2a", 0.368, 1.116, 0.9393], ["As", "2a", 0.4197, 0.5, 0.376], ["O", "2a", 0.0462, 0.7974, 0.9373], ["O", "2a", 0.0733, 0.8062, 0.5356], ["O", "2a", 0.2182, 0.3738, 0.3923], ["O", "2a", 0.2785, 0.1236, 0.1088], ["O", "2a", 0.4601, 0.6737, 0.5658], ["O", "2a", 0.4296, 0.4973, 0.9553]], "relaxed_in": "r²SCAN+rVV10", "starting_structure": "a calculated one from the Materials Project"}, "values": {"static_permittivity": 7.11, "electronic_permittivity": 3.71, "ionic_permittivity": 3.41, "refractive_index": 1.93, "principal_refractive_indices": [1.811, 1.961, 1.998], "birefringence": 0.187, "reflectance_below_the_gap": 0.1, "electronic_polarisability_Å3_per_formula_unit": 9.03, "static_permittivity_tensor": [[8.26, 0, -0.26], [0, 7.89, 0], [-0.26, 0, 5.19]], "electronic_permittivity_tensor": [[3.97, 0, -0.13], [0, 3.85, 0], [-0.13, 0, 3.31]], "born_charges_e": [{"site": "As1", "mean": 2.88, "tensor": [[3.08, 0.1, 0.53], [-0.55, 3.19, 0.6], [0.25, -0.11, 2.38]]}, {"site": "As2", "mean": 2.96, "tensor": [[3.43, -0.63, -0.71], [0.4, 3.32, 0.3], [-0.32, 0.01, 2.12]]}, {"site": "As3", "mean": 2.94, "tensor": [[3.39, 0.51, -0.72], [-0.23, 3.27, -0.42], [-0.31, 0.08, 2.17]]}, {"site": "As4", "mean": 2.89, "tensor": [[3.09, -0.08, 0.55], [-0.64, 3.16, 0.6], [0.24, -0.08, 2.42]]}, {"site": "O1", "mean": -1.87, "tensor": [[-1.26, -0.93, -0.79], [-0.59, -2.6, -1.73], [-0.16, -0.69, -1.77]]}, {"site": "O2", "mean": -1.95, "tensor": [[-1.99, 0.98, -0.78], [1.21, -2.91, 0.89], [-0.26, 0.15, -0.95]]}, {"site": "O3", "mean": -2.0, "tensor": [[-3.22, -0.44, 1.72], [-0.04, -0.95, -0.21], [0.52, -0.09, -1.83]]}, {"site": "O4", "mean": -2.0, "tensor": [[-3.24, -0.63, 1.77], [-0.33, -0.96, 0.04], [0.47, -0.2, -1.82]]}, {"site": "O5", "mean": -1.9, "tensor": [[-1.31, -0.97, -0.78], [-0.64, -2.61, -1.67], [-0.17, -0.67, -1.79]]}, {"site": "O6", "mean": -1.94, "tensor": [[-1.99, -0.96, -0.79], [-1.29, -2.9, -0.91], [-0.26, -0.04, -0.94]]}], "infrared_active_frequencies_cm-1": [32, 40, 41, 49, 51, 61, 67, 70, 78, 112, 112, 134, 140, 184, 196, 201, 208, 212, 214, 239, 245, 251, 265, 270, 275, 280, 281, 297, 321, 325, 327, 339, 349, 457, 460, 477, 478, 489, 497, 505, 516, 532, 562, 567, 585, 612, 622, 625, 626, 629, 632, 740, 762, 778, 800, 805, 836], "permittivity_that_each_adds": [0.02, 0.03, 0.01, 0.0, 0.14, 0.04, 0.02, 0.0, 0.01, 0.19, 0.01, 0.0, 0.05, 0.04, 0.06, 0.01, 0.01, 0.05, 0.04, 0.01, 0.0, 0.03, 0.06, 0.03, 0.01, 0.01, 0.05, 0.01, 0.01, 0.02, 0.11, 0.05, 0.04, 0.03, 0.0, 0.04, 0.06, 0.03, 0.23, 0.13, 0.0, 0.1, 0.0, 0.46, 0.02, 0.41, 0.07, 0.0, 0.38, 0.0, 0.17, 0.0, 0.01, 0.01, 0.0, 0.08, 0.0], "other_optical_frequencies_cm-1": [], "highest_polar_longitudinal_frequency_cm-1": 845}, "measured": ["Measured on As2O3 (P21/c): highest zone-centre phonon 814 cm⁻¹ (Raman).", "Measured on As2O3 (arsenolite, Fd-3m): refractive index 1.754 (at 589 nm).", "Measured on As2O3 (phase not stated): refractive index 1.755 (single crystal, at 589 nm).", "Measured on As2O3 (phase not stated): refractive index 1.755 (at 589 nm, 3-coordinate polymorph).", "Measured on As2O3 (claudetite, P21/c): size of the birefringence 0.14 (greatest minus least index).", "Measured on As2O3 (senarmontite type, Fd-3m): static permittivity 3.3."], "ground_state": {"method": "r²SCAN+rVV10", "program": "dft", "energy_above_hull_meV_per_atom": 11, "magnetic_order": "none"}, "notes_on_the_results": {"notes": ["Light that passes straight through the layers has indices of 1.961 and 1.990, which differ by 0.029.", "For a field straight across the layers the static permittivity is 5.19. Of the 3.41 that the ions add to the mean permittivity, 0.46 comes from the vibration at 567 cm⁻¹ (kinetic energy 82% O and 18% As), 0.41 from that at 612 cm⁻¹ (89% O and 11% As) and 0.38 from that at 626 cm⁻¹ (92% O). The lowest vibration that adds 0.1 or more is at 51 cm⁻¹ (75% As and 25% O), and adds 0.14. The polar vibrations' mean frequency, weighted by what each adds and taken over inverse squares, is 176 cm⁻¹. That leaves out those under 51 cm⁻¹, which together add only 0.06.", "The lowest optical vibration's kinetic energy is 64% As and 36% O, and the highest one's 90% O.", "The remaining notes are on the crystal's structure and ground state.", "The crystal's relaxation moved far from the starting structure.", "The crystal lies 11 meV per atom above another structure of this formula, a measured one (COD 9009693) in space group P2_1/c."]}, "run_times": {"this_property": ["r²SCAN+rVV10 finite-difference Γ-point phonons with their ground state (20 atoms, 32 k-points): 2.4 min on 16 vCPUs (AMD EPYC).", "r²SCAN DFPT permittivity and Born charges with their ground state (20 atoms, 32 k-points, further k-points of its own for the field's response): 34 s on 4 vCPUs (Intel Xeon 6975P-C).", "Together these used 41 vCPU-minutes."]}}